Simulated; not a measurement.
{"property": "adsorption energy", "adsorbate": "Hacac", "adsorbate_name": "acetylacetone (enol)", "adsorbate_formula": "C5H8O2", "surface": "bare β-Ga₂O₃(010)", "series": ["Adsorption of Hacac on bare oxides, changing the oxide", "Adsorption of Hacac on β-Ga₂O₃(010), changing how the surface is ended"], "definition": "The energy of the slab with one adsorbate, less those of the relaxed clean slab and the free adsorbate, so that a negative one means binding. It has no zero-point, thermal or spin–orbit term.", "method": "Plane-wave PAW DFT in our DFT code, with a dipole correction and Gaussian smearing of 0.01 eV, extrapolated to none. r²SCAN+rVV10 relaxed the slabs at a cutoff of 570 eV with the Γ point. rev-vdW-DF2, RPBE-D3, HSE06-D3 and ωB97M-V are self-consistent single points on those structures, at 510 eV (570 for ωB97M-V). D3 is the dftd3 library's, with zero damping for RPBE and Becke–Johnson damping for HSE06. VASP 6.6.1 repeated the main single points at 600 eV, from two starts of the spins and with a free moment. The free adsorbate is in a box, at Γ, relaxed from a conformer that the learned potential OrbMol chose. Our DFT code's cutoffs are the middle of a smooth edge, and its single points have its search for lower electronic states. The slab's runs have no spin, and that with the adsorbate was tested for a magnetic state.", "slab": "The slab was cut from the bulk crystal, with 6 planes, of which the lowest 2 are held. Its back is bare and relaxed. Its cell has 48 Ga and 72 O, and one adsorbate on one side, which is 0.73 per nm².", "search": "The learned potential PET-MAD with D3 and another learned potential proposed poses from 240 starts and 48 further moves. DFT took a few steps in 13 trials, and went on to relax 5. The search was for the whole molecule, and didn't look for its reactions, whose products may lie much lower. Starts were put in contact, so a barrier may lie between the gas and a structure here.", "known_errors": "Against 25 measured energies of small molecules on bare MgO, TiO₂ and ZnO, r²SCAN+rVV10 passed our check. It missed them by 0.12 eV on average (20% of their mean), always binding too strongly, and changes between like cases by 0.08 eV (23%). The other methods' errors in the energies were 9% in rev-vdW-DF2, 17% in RPBE-D3, 24% in HSE06-D3 and 19% in ωB97M-V. In 76 adsorptions of molecules on silicon and, less often, its oxide and nitride, mostly weak ones, the mean differences from our values corrected to CCSD(T) were 8% (0.05 eV) for r²SCAN+rVV10, 10% for rev-vdW-DF2, 12% for ωB97M-V, 15% for RPBE-D3 and 17% for HSE06-D3. In 70 random cases, two searches that were at least as thorough as this one differed by over 0.05 eV in five (by up to 1.2 eV, or about 50%), and in a sixth only one of them found a minimum with the molecule whole. So a lower structure is missed in a few per cent or more. In 25 cases, 1.3 to 2 times the area moved the energy by 0.02 eV on average (1%), and 0.19 at most. In 27 cases on nine crystalline faces, a slab half as thick again moved it by 0.01 eV on average (1%) and 0.08 at most, but on rutile TiO₂(110) the thickness moved it by up to 0.3 eV (12%).", "notes": ["The energies here count from a higher, metastable form."], "adsorption_energy_eV": {"r²SCAN+rVV10": -2.29, "rev-vdW-DF2": -1.86, "RPBE-D3": -1.55, "HSE06-D3": -2.32, "ωB97M-V": -2.46, "r²SCAN+rVV10 in VASP": -2.32}, "agreement": "The 5 functionals agree on the sign. They span 0.91 eV, or 40% of r²SCAN+rVV10's value.", "lower_product_from_another_start": {"about": "So in r²SCAN+rVV10 the whole adsorbate is at best metastable. The barrier to this wasn't calculated and may be high, and other products may lie lower.", "binding": "It is split into C5H7O2 (bonded to the surface's Ga) and H (bonded to the surface's O). Within the adsorbate 1 O–H bond opened.", "energy_from_the_same_zero_eV": {"r²SCAN+rVV10": -3.34, "rev-vdW-DF2": -2.81, "RPBE-D3": -2.52, "HSE06-D3": -3.24, "ωB97M-V": -3.41}}, "in_r²SCAN+rVV10": {"geometry": {"about": "A bond here is a distance within 0.4 Å of the sum of two covalent radii, or 0.3 Å with H.", "binding": "1 of its C is bonded to 1 O of the surface; 1 of its O is bonded to 1 Ga of the surface; 1 of its C is bonded to 1 Ga of the surface. It donates 1 hydrogen bond. Within the slab 1 Ga–O bond opened and 1 Ga–O bond formed.", "bonds_to_the_surface": {"adsorbate C (which had bonds to 2 C and 1 O) to surface O (which had bonds to 3 Ga)": {"ang": [1.42], "bond_index_ICOBI": [0.92]}, "adsorbate O (which had bonds to 1 C) to surface Ga (which had bonds to 3 O)": {"ang": [1.88], "bond_index_ICOBI": [0.51]}, "adsorbate C (which had bonds to 2 C and 1 H) to surface Ga (which had bonds to 3 O)": {"ang": [2.06], "bond_index_ICOBI": [0.57]}}, "hydrogen_bonds_ang": [{"adsorbate O–H···O": 1.91}], "height_of_its_lowest_O_over_the_outermost_O_ang": 1.43, "its_most_changed_bonds_free_and_adsorbed_ang": {"C–C": [[1.376, 1.562], [1.486, 1.52], [1.501, 1.491], [1.426, 1.419]], "C–O": [[1.312, 1.394], [1.254, 1.272]], "O–H": [[1.036, 0.977]]}, "largest_move_in_the_slab_but_for_H_ang": {"Ga": 1.19}, "shortest_distance_to_its_periodic_images_ang": 6.25}, "parts_of_the_energy_eV": {"straining_the_slab": 2.94, "straining_the_adsorbate": 3.36, "between_its_periodic_images_without_the_slab": 0.0, "joining_the_two_in_those_shapes": -8.59}, "rVV10's_term_within_the_whole_eV": -0.49, "bader_charges_e": {"net_on_the_adsorbate's_atoms": 0.11, "at_its_closest_bonds_before_and_after": {"adsorbate C (which had bonds to 2 C and 1 O)": [0.68, 1.11], "surface O (which had bonds to 3 Ga)": [-1.25, -1.21], "adsorbate O (which had bonds to 1 C)": [-1.2, -1.26], "adsorbate C (which had bonds to 2 C and 1 H)": [-0.05, -0.29]}}, "dipole_of_the_free_adsorbate_debye": 3.12, "shift_of_the_vacuum_level_on_adsorption_eV": -0.44, "other_relaxed_structures": [{"binding": "2 of its O are each bonded to 1 Ga of the surface; 1 of its C is bonded to 1 O of the surface. Within the slab 1 Ga–O bond opened and 2 Ga–O bonds formed.", "closest_bonds": ["adsorbate O (which had bonds to 1 C) to surface Ga (which had bonds to 3 O), 1.87 Å", "adsorbate C (which had bonds to 2 C and 1 O) to surface O (which had bonds to 3 Ga), 1.41 Å"], "energy_from_the_same_zero_eV": -2.21}], "structure": {"about": "In Å, from the slab's nearest atom, with z along the outward normal.", "cell_ang": [[11.595, 0.0, 0.0], [-2.913, 11.854, 0.0], [0.0, 0.0, 29.0]], "adsorbate": ["C 0.24 -3.95 2.54", "C -0.16 -2.76 1.74", "O -1.31 -2.72 1.19", "C 0.72 -1.65 1.60", "C 0.11 -0.23 1.40", "C 1.05 0.79 2.02", "O -1.14 -0.08 1.99", "H -0.46 -4.77 2.40", "H 0.26 -3.67 3.59", "H 1.25 -4.27 2.26", "H 1.53 -1.67 2.34", "H 1.10 0.65 3.10", "H 2.04 0.70 1.59", "H 0.65 1.80 1.85", "H -1.80 -0.41 1.35"], "nearest_atoms_of_the_slab": ["O 0.00 0.00 0.00", "Ga -1.69 -3.71 -0.37", "O -2.81 -0.52 -0.27", "Ga 1.76 -2.00 -0.14", "O 2.99 -0.73 -0.25", "Ga -0.10 1.72 -0.61", "O 2.44 -3.90 -0.18", "O -0.16 -4.76 -0.38", "O -0.21 3.46 -0.26", "O -1.59 -2.53 -1.82", "O -3.24 -4.52 -0.30", "Ga -1.79 -0.61 -1.83", "Ga -4.46 -0.98 -0.60", "O 2.69 3.52 -0.26", "O 1.05 -2.46 -1.80", "Ga -0.27 -6.59 -0.69", "O -1.54 1.37 -1.88", "O 1.16 1.52 -2.00", "Ga 2.71 2.47 -1.74"]}}, "orbital_levels_from_the_vacuum_eV": {"about": "A thin slab's edges differ from a thick crystal's, and may be those of either face. An empty level within 1.2 eV of the vacuum is left out.", "r²SCAN+rVV10": {"clean_slab_over_the_whole_zone": {"highest_filled": -6.41, "lowest_empty": -4.49}, "free_adsorbate": {"highest_filled": -6.14, "lowest_empty": -2.11}, "with_the_adsorbate_on_the_mesh": {"highest_filled": -5.95, "lowest_empty": -3.98, "shares_of_those_on_the_adsorbate": [0.0, 0.02]}}, "HSE06": {"clean_slab_over_the_whole_zone": {"highest_filled": -7.19, "lowest_empty": -4.08}, "free_adsorbate": {"highest_filled": -6.67, "lowest_empty": -1.78}, "with_the_adsorbate_on_the_mesh": {"highest_filled": -6.75, "lowest_empty": -3.6, "shares_of_those_on_the_adsorbate": [0.0, 0.02]}}}, "runs_below": "They are those on the slab with its adsorbate, and any that ran out of memory. The references' had like inputs, and are left out with their warnings. The first steps were stopped after six on purpose, which our DFT code can call a failure.", "run_times": ["relaxations with a learned potential, and not DFT (135 atoms): 51 s on one shared H100.", "search for poses with the learned potential PET-MAD-S 1.6.0 and D3 (135 atoms): 1,483 s on 16 vCPUs (AMD EPYC).", "r²SCAN+rVV10 first steps from several poses in our DFT code, 4 runs (135 atoms): 245 to 507 s each on 8 vCPUs (AMD EPYC).", "r²SCAN+rVV10 relaxation in our DFT code, 5 runs (135 atoms): 51 to 388 s each on 8 vCPUs (AMD EPYC).", "r²SCAN+rVV10 single point in our DFT code, 3 runs (135 atoms): 146 to 276 s each on 8 vCPUs (AMD EPYC).", "rev-vdW-DF2 and RPBE single points in our DFT code, 2 runs (135 atoms): 44 to 54 s each on 8 vCPUs (AMD EPYC).", "HSE06 single point in our DFT code, 2 runs (135 atoms): 14 to 21 s each on one H200.", "ωB97M-V single point in our DFT code (135 atoms): 22 s on one H200.", "ωB97M-V single point in our DFT code (135 atoms): 29 s on one H100."]}